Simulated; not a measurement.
{"formula": "VSi2", "space_group": "P6_422", "property": "a calculation that gave no result", "of": {"calculation": "the spins' linear response", "settings": {"transition": "Curie", "functional": "r2SCAN"}}, "method": {"name": "the spins' linear response, for the crystal as relaxed in r²SCAN", "program": "dft"}, "caution": "The crystal's structure or ground state is in some doubt; see the notes after the results.", "structure": {"cell": {"a": 4.53, "c": 6.325}, "sites": [["V", "3c", 0.5, 0, 0], ["Si", "6i", 0.1626, 0.3252, 0]], "relaxed_in": "r²SCAN", "starting_structure": "a measured one from the Crystallography Open Database"}, "ground_state": {"method": "r²SCAN", "program": "dft", "energy_above_hull_meV_per_atom": 0, "magnetic_order": "ferromagnetic", "kind_of_order_is_decided_in_this_method": false}, "notes_on_the_results": {"notes": ["The calculation in r²SCAN gave no ordering temperature. In this calculation the moments die, so there is nothing to couple.", "The remaining notes are on the crystal's structure and ground state.", "The magnetic order is undecided, since the lowest states are too close to rank with confidence. DFT often gives a metal weak moments that the real one lacks, so this one's may not be real."]}, "run_times": {"this_calculation": ["r²SCAN single point (9 atoms, 180 k-points, spin-polarised, light settings): 12 s on 4 vCPUs (AMD EPYC)."]}}